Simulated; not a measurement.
{"formula": "NiPd2Pt5", "space_group": "I4/mmm", "property": "magnetic moments under pressure", "method": {"name": "r²SCAN, from cells of slightly less and more volume with the shape and atoms relaxed, at 0 K", "program": "dft", "known_error": "In our tests of r²SCAN on three strongly magnetic metals, the net moment's fall with pressure was within 12% of the measured one in two of them, but three times too small in YFe₂, and in 29 crystals whose d ln m/d ln V was 1 or more, another meta-GGA found no magnetic order in half, and typically differed by a factor of two in the rest."}, "notes": ["The values leave out spin–orbit coupling.", "The remaining notes are on the crystal's structure and ground state.", "r²SCAN can give a metal moments that are too large, or that the real one lacks, and can choose the wrong order."], "caution": "Some of these results are doubtful; see the notes after them.", "structure": {"cell": {"a": 3.889, "c": 15.585}, "sites": [["Ni", "2a", 0, 0, 0], ["Pd", "4e", 0, 0, 0.2524], ["Pt", "2b", 0, 0, 0.5], ["Pt", "8g", 0, 0.5, 0.1207]], "relaxed_in": "r²SCAN", "starting_structure": "a calculated one from the Alexandria database"}, "values": {"log_moment_slope_with_log_volume": 1.26, "hydrostatic_bulk_modulus_GPa": 231}, "ground_state": {"method": "r²SCAN", "program": "dft", "energy_above_hull_meV_per_atom": 0, "magnetic_order": "ferromagnetic", "kind_of_order_is_decided_in_this_method": false}, "notes_on_the_results": {"notes": ["With 2% less and more volume (steps of 0.02 in ln V), and the shape and atoms relaxed, in the same magnetic order, the pressure changes by +4.88 and −4.38 GPa, which is a bulk modulus of 231 GPa. Each 1% of volume changes a by 0.31% and c by 0.37%.", "The integral of the spin density's size, which is 0.31 μB per atom, changes by −2.48% when squeezed and by +2.57% when stretched, so d ln m/d ln V is 1.26. The net moment changes by −0.057 and +0.059 μB per formula unit.", "Its elastic constants didn't settle whether the structure is mechanically stable, and these results are for it with its symmetry kept.", "The remaining notes are on the crystal's structure and ground state.", "A distortion to a lower symmetry strains the crystal by up to 0.3% and shifts atoms by up to 0.02 Å, which is averaged out in the structure that is given."]}, "run_times": {"this_property": ["r²SCAN relaxation in a fixed cell, 7 runs (16 atoms, 450 k-points, spin-polarised): from 79 s (2 steps) to 2.2 min (3 steps) on 16 vCPUs (AMD EPYC), summing to 12 min."]}}